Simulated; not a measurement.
{"formula": "Zr2V3Ni", "space_group": "P6_3/mmc", "property": "plasma frequency and Fermi velocity", "method": {"name": "r²SCAN", "program": "The DFT code and BoltzTraP2 26.3.1", "known_error": "In our tests on 28 metals, its plasma frequencies missed the measured ones by 13% in the median and were mostly too high, most of all in the magnets Fe and FeSn, at 1.7 and 2.6 times the measured."}, "notes": ["BoltzTraP2 interpolated the bands from 660 irreducible k-points. The sums over the Fermi surface are at 300 K, without spin–orbit coupling, averaged over magnetic domains. The plasma frequency is Drude's, unscreened. All electrons are taken to have one mean free path λ, which isn't calculated. Correlations that make electrons heavier are left out.", "These are the figures of the magnetic order that is given, and can change much with that order."], "caution": "The crystal's structure or ground state is in some doubt; see the notes after the results.", "values": {"plasma_frequency_eV": 2.5, "rms_fermi_velocity_1e5_m_per_s": 2.24, "resistivity_times_mean_free_path_1e-16_ohm_m2": 18.9, "lowest_plasma_frequency_eV": 2.11, "highest_plasma_frequency_eV": 3.12, "resistivity_times_mean_free_path_along_best_axis_1e-16_ohm_m2": 12.5, "resistivity_times_mean_free_path_along_worst_axis_1e-16_ohm_m2": 25.5}, "structure": {"cell": {"a": 5.07, "c": 8.585}, "sites": [["Zr", "4f", "1/3", "2/3", 0.058], ["V", "6h", 0.8304, 0.6608, 0.25], ["Ni", "2a", 0, 0, 0]], "relaxed_in": "r²SCAN", "starting_structure": "a calculated one, made by putting other elements into a structure from the Materials Project or the Crystallography Open Database and relaxing it with the learned potential PET-OMat"}, "ground_state": {"method": "r²SCAN", "program": "dft", "energy_above_hull_meV_per_atom": 27, "magnetic_order": "antiferromagnetic"}, "notes_on_the_results": {"notes": ["The plasma frequency is 2.11 eV in the ab plane and 3.12 along c, with a root mean square of 2.50. On their own k-mesh, these sums have 0.76 states per eV and atom at the Fermi level.", "The resistivity times λ is 25.5 × 10⁻¹⁶ Ω m² in the ab plane and 12.5 along c, with a harmonic mean of 18.9.", "The remaining notes are on the crystal's structure and ground state.", "DFT often gives a metal weak moments that the real one lacks, so this one's may not be real.", "In its magnetic order, a distortion strains the crystal by up to 0.3%, which is averaged out in the structure that is given."]}, "run_times": {"this_property": ["r²SCAN single point with band energies, 12 runs (24 atoms, 300 k-points, spin-polarised): from 91 s (bands at 48 k-points) to 3.5 min (bands at 220 k-points) on 16 vCPUs (AMD EPYC), summing to 29 min.", "BoltzTraP2, band interpolation and Boltzmann transport, 4 runs (24 atoms, 36 bands): from 6 s (48 irreducible k-points) to 8 s (660 irreducible k-points) on 4 vCPUs (AMD EPYC), summing to 26 s.", "Together these used 7.9 vCPU-hours."]}}